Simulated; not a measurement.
{"formula": "SrFe2As2", "space_group": "I4/mmm", "property": "orbital make-up of the electronic states", "method": {"name": "r²SCAN, with Löwdin's projections of the states", "program": "our DFT code", "known_error": "In our tests on 61 crystals, our DFT code and VASP agreed within 0.05 eV on a centre and 1 point on a share nine times in ten, but another choice of orbitals often changes a share by 10 to 60% of itself, and typically moves a centre by 0.1 eV, or by 0.3 for an early metal's d and 0.7 for a metal's p."}, "notes": ["Our DFT code projects the states on free atoms' orbitals, made orthogonal by Löwdin's method, and our own script averages over energy, so counts and shares are approximate.", "A shell's centre is the mean energy of the middle 80% of its filled states, over all its element's atoms, and its marks are the means around their 10% and 90% points. Its count includes its share of the bonds, so a formally empty shell has one too.", "Energies are from the Fermi level, and states are counted down to −12 eV, or −17 for As 4s and As 4p. A shell may have gaps between its marks, so its centre is a mean and needn't be a level. Weight in a distant band can pull a mark far out, and the centre too.", "Densities of states are of both spins, and are converged to about 5%, except beside narrow peaks and in dips. Those at the Fermi level are averaged over about 0.1 eV, so beside a steep edge they take in its tail.", "The rest of the states lies in shells that aren't named, such as most elements' outer s, or in no orbital, as between the atoms. Most metals' empty p shells aren't projected on, so their neighbours' counts and shares take in part of that weight.", "The empty d shell of Sr is projected on for the shares, and not for the counts.", "The d shell of Sr is wide enough to take in part of the neighbours' states, so its weight at the Fermi level can be too high.", "The remaining notes are on the crystal's structure and ground state.", "In square sheets of Fe in tetrahedra, r²SCAN gives moments that are too large, and often a gap. Real crystals with such sheets are mostly metals, with smaller moments or, as in FeSe and LiFeAs, no magnetic order.", "r²SCAN can give a metal moments that are too large, or that the real one lacks, and can choose the wrong order."], "caution": "The crystal's structure or ground state is in some doubt; see the notes after the results.", "values": {"filled_shells": {"Fe 3d": {"electrons_per_atom": 6.7, "centre_eV": -2.99, "lower_mark_eV": -4.8, "upper_mark_eV": -0.8}, "As 4s": {"electrons_per_atom": 1.7, "centre_eV": -11.57, "lower_mark_eV": -12.2, "upper_mark_eV": -7.7}, "As 4p": {"electrons_per_atom": 4.3, "centre_eV": -3.52, "lower_mark_eV": -5.4, "upper_mark_eV": -1.2}}, "states_at_the_fermi_level_per_eV_per_atom": 0.083, "mean_states_per_eV_per_atom_in_ranges_from_the_fermi_level": {"−1.5 to 0 eV": 0.62, "−0.3 to 0 eV": 0.097, "0 to 0.3 eV": 0.1, "0 to 1.5 eV": 0.79}, "shares_at_the_fermi_level_percent": {"Fe 3d": 54, "As 4p": 20, "Sr 4d": 13, "As 4s": 3, "the rest": 10}, "states_at_the_fermi_level_per_eV_per_atom_of_its_element": {"Sr 4d": 0.054, "Fe 3d": 0.11, "As 4s": 0.005, "As 4p": 0.042}}, "structure": {"cell": {"a": 3.972, "c": 12.664}, "sites": [["Sr", "2a", 0, 0, 0], ["Fe", "4d", 0, 0.5, 0.25], ["As", "4e", 0, 0, 0.3611]], "relaxed_in": "r²SCAN", "starting_structure": "a measured one from the Crystallography Open Database"}, "ground_state": {"method": "r²SCAN", "program": "our DFT code", "energy_above_hull_meV_per_atom": 0, "magnetic_order": "antiferromagnetic"}, "notes_on_the_results": {"notes": ["Within 1.5 eV of the Fermi level the density of states, per eV and atom and averaged over about 0.1 eV, is highest (1.62) at +1.25 eV. Within 1.5 eV of the Fermi level it is lowest (0.076) at +0.05 eV.", "The remaining notes are on the crystal's structure and ground state.", "In its magnetic order, a distortion strains the crystal by up to 2.1%, which is averaged out in the structure that is given."]}, "run_times": {"this_property": ["Our DFT code, r²SCAN single point with density of states, 2 runs (10 atoms, 7×7×7 k-mesh, 2,028-point k-mesh for the density of states, spin-polarised): 61 to 77 s each on 16 vCPUs (AMD EPYC).", "Of these, the runs added for the analysis of the shells used 16 vCPU-minutes.", "Of these, the runs added for the analysis of the Fermi level used 21 vCPU-minutes."]}}